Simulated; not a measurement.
{"formula": "InCr5Se8", "space_group": "Cm", "property": "band gap and magnetic moments under pressure", "method": {"name": "r²SCAN, from cells of slightly less and more volume with the shape and atoms relaxed, at 0 K", "program": "dft", "known_error": "In our tests of r²SCAN on nine mostly stiff crystals without moments, the gap's dE/d ln V was on average 1.0 eV from the measured one and its dE/dP 7 meV per GPa, though a soft crystal's error per GPa can be many times that, and those tests say nothing of a magnet's slopes."}, "notes": ["The remaining notes are on the crystal's structure and ground state.", "r²SCAN can choose the wrong magnetic order, or give one to a crystal that really has none."], "caution": "Some of these results are doubtful; see the notes after them.", "structure": {"cell": {"a": 19.065, "b": 3.656, "c": 9.079, "beta": 105.31}, "sites": [["In", "2a", 0, 0, 0], ["Cr", "2a", 0.1276, 0, 0.4666], ["Cr", "2a", 0.1737, 0, 0.8247], ["Cr", "2a", 0.4682, 0, 0.4909], ["Cr", "2a", 0.7649, 0, 0.1588], ["Cr", "2a", 0.8127, 0, 0.5198], ["Se", "2a", 0.045, 0, 0.6417], ["Se", "2a", 0.2318, 0, 0.3382], ["Se", "2a", 0.2973, 0, 0.0021], ["Se", "2a", 0.3867, 0, 0.6706], ["Se", "2a", 0.5531, 0, 0.314], ["Se", "2a", 0.6394, 0, 0.9819], ["Se", "2a", 0.7078, 0, 0.6492], ["Se", "2a", 0.8924, 0, 0.3397]], "relaxed_in": "r²SCAN", "starting_structure": "a guess, made by putting other elements into another crystal's structure, and relaxing or resizing it with learned potentials"}, "values": {"gap_slope_with_pressure_meV_per_GPa": -79.2, "gap_slope_with_log_volume_eV": 3.54, "least_direct_gap_slope_with_log_volume_eV": 1.03, "log_moment_slope_with_log_volume": 0.39, "hydrostatic_bulk_modulus_GPa": 44.7}, "ground_state": {"method": "r²SCAN", "program": "dft", "energy_above_hull_meV_per_atom": 15, "band_gap_eV": 0.43, "magnetic_order": "ferromagnetic"}, "notes_on_the_results": {"notes": ["With 2% less and more volume (steps of 0.02 in ln V), and the shape and atoms relaxed, in the same magnetic order, the pressure changes by +0.94 and −0.85 GPa, which is a bulk modulus of 44.7 GPa. Each 1% of volume changes a by 0.37%, b by 0.20% and c by 0.48%, and the angles too.", "The r²SCAN gap changes by −72 meV when squeezed and by +70 meV when stretched, so dE/d ln V is 3.54 eV and dE/dP is −79.2 meV per GPa.", "The least direct gap changes by −21 meV when squeezed and by +20 meV when stretched, so its dE/d ln V is 1.03 eV and its dE/dP is −22.9 meV per GPa.", "The integral of the spin density's size, which is 1.27 μB per atom, changes by −0.78% when squeezed and by +0.79% when stretched, so d ln m/d ln V is 0.39. The net moment doesn't change.", "Its elastic constants didn't settle whether the structure is mechanically stable, and these results are for it with its symmetry kept.", "The remaining notes are on the crystal's structure and ground state.", "The gap depends on the magnetic order: on the k-points of the final runs in r²SCAN, an order with opposed spins at +3.2 meV per Cr has a gap about 0.4 eV wider than the given order's.", "Without a U, the gap in r²SCAN of a compound with moments on an open d shell can be several times too narrow."]}, "run_times": {"this_property": ["r²SCAN relaxation in a fixed cell, 7 runs (14 atoms, 144 k-points, spin-polarised): from 43 s (1 step) to 2.2 min (6 steps) on 16 vCPUs (AMD EPYC), summing to 9.8 min.", "r²SCAN single point with band energies, 3 runs (14 atoms, 144 k-points, bands at 46 k-points, spin-polarised): 29 to 35 s each on 16 vCPUs (AMD EPYC), summing to 97 s.", "Together these used 3.1 vCPU-hours."]}}